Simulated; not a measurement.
{"formula": "MgIn2VO6", "space_group": "P1", "property": "lattice thermal conductivity", "of": {"temperature_K": 300}, "method": {"name": "the phonons' Boltzmann equation with three-phonon, four-phonon and isotope scattering but none by spins, and wave-like tunnelling between branches, on forces from r²SCAN+U", "program": "The DFT code, phono3py 4.13 and FourPhonon 1.3, with our own scripts for the force constants", "known_error": "In our test of r²SCAN near 300 K on 44 crystals that are bonded in three dimensions, it lay typically 13% above single crystals' measured values and 50% above polycrystals', and one in ten was off by a factor of 2. None of those was a metal or a magnet, or held hydrogen."}, "notes": ["The crystal is taken as perfectly ordered, and any mixing of its elements on one kind of site, as in a solid solution, would usually lower the conductivity, and greatly if their masses differ widely.", "The conductivity is a mean over directions, for the perfect lattice as it is at 0 K, whether or not that survives to this temperature.", "The force constants were fitted to the forces in 296 randomly displaced supercells, with Born charges found by perturbation theory with PBEsol+U, on the crystal as relaxed in that, with a U of 2.4 eV on V.", "The forces are those of the ferromagnetic state that was calculated, at 0 K. Heat that the spins carry is left out, and so is their scattering of phonons. That scattering would lower the lattice's part, above all where the spins are disordered. In our test at 300 K, MnF₂, MnO and MnTe, and NiO and Fe₂O₃ with a U, came out at 0.7 to 1.4 times their measured conductivities, but Cr₂O₃ at 3.4 times.", "The strongest bonds set the cubic forces' share, which says little of a loosely held atom.", "The carriers' medians are weighted by the heat that each mode carries, and that of the free path needn't be the product of the other two. These medians follow whichever modes still carry the heat, so more scattering can raise them.", "Branches are counted from the lowest at each wavevector.", "The phonons' mesh has 1,089 wavevectors, and a listed mode's share of the heat is that of all its equivalent wavevectors together. The modes nearest Γ also stand for the longer waves that the mesh misses, so their shares, and those of the lowest frequencies, depend on the mesh.", "Tunnelling between branches is in the conductivity, and is left out of the shares of the heat and of the medians.", "An element's sites are numbered in the order in which the structure lists them.", "The heat capacity and the diffusivity too are the vibrations' alone.", "Wavevectors q are in the reciprocal axes of the conventional cell.", "The remaining notes are on the crystal's structure and ground state.", "r²SCAN+U can choose the wrong magnetic order, or give one to a crystal that really has none.", "A U can give moments to a compound with one d electron that really has none, as it does the metal SrVO₃, and VO₂, whose ions really pair."], "caution": "The crystal's structure or ground state is in some doubt; see the notes after the results.", "structure": {"cell": {"a": 5.227, "b": 5.296, "c": 5.541, "alpha": 61.62, "beta": 89.63, "gamma": 60.68}, "sites": [["Mg", "1a", 0, 0, 0], ["In", "1a", 0.2897, 0.4306, 0.8494], ["In", "1a", 0.78, 0.4452, 0.3431], ["V", "1a", 0.4955, 0.0069, 0.4854], ["O", "1a", 0.1293, 0.5046, 0.1973], ["O", "1a", 0.2446, 0.9206, 0.6848], ["O", "1a", 0.3777, 0.9257, 0.1981], ["O", "1a", 0.6217, 0.1654, 0.6892], ["O", "1a", 0.7024, 0.1791, 0.2002], ["O", "1a", 0.8607, 0.5446, 0.6773]], "relaxed_in": "r²SCAN+U (U = 1 eV on V)", "starting_structure": "a calculated one from the Alexandria database"}, "values": {"conductivity_W_per_m_K": 7.7, "conductivity_by_axis_W_per_m_K": {"a": 8.1, "b": 7.9, "c": 7.6}, "principal_conductivities_W_per_m_K": [7.3, 7.6, 8.3], "isotopically_pure_conductivity_W_per_m_K": 7.8, "conductivity_in_100_nm_grains_W_per_m_K": 4.3, "conductivity_by_axis_within_one_100_nm_grain_W_per_m_K": {"a": 4.5, "b": 4.4, "c": 4.3}, "frequency_below_which_heat_is_carried_in_100_nm_grains_cm-1": {"50%": 80, "90%": 163}, "percent_of_heat_by_the_lowest_three_branches_in_100_nm_grains": 83, "lattice_thermal_diffusivity_mm2_per_s": 2.7, "isochoric_heat_capacity_MJ_per_m3_K": 2.83, "heat_carriers": {"median_free_path_nm": 74, "median_speed_km_per_s": 3.4, "median_lifetime_ps": 18, "percent_of_heat_capacity_that_carries_half_the_heat": 0.47}, "frequency_below_which_heat_is_carried_cm-1": {"50%": 59, "90%": 116}, "percent_of_heat_by_frequency_cm-1": {"0 to 50": 37, "50 to 75": 26, "75 to 100": 22, "100 to 125": 6, "125 to 150": 3, "150 to 175": 1, "175 to 200": 0, "200 to 225": 0, "225 to 250": 1, "over 250": 4}, "percent_of_heat_by_branch": {"1": 25, "2": 37, "3": 28, "4": 1, "5": 1, "6": 1, "7 to 30": 5}, "modes_that_carry_the_most_heat": [{"branch": 3, "at": "q = (1/11, 1/11, 0)", "equivalent_wavevectors": 2, "frequency_cm-1": 50, "speed_km_per_s": 6.9, "lifetime_ps": 46, "percent_of_heat": 3.5}, {"branch": 3, "at": "q = (1/11, 0, 0)", "equivalent_wavevectors": 2, "frequency_cm-1": 49, "speed_km_per_s": 6.8, "lifetime_ps": 41, "percent_of_heat": 3.0}, {"branch": 3, "at": "q = (0, 0, 1/9)", "equivalent_wavevectors": 2, "frequency_cm-1": 50, "speed_km_per_s": 6.0, "lifetime_ps": 47, "percent_of_heat": 2.9}, {"branch": 2, "at": "q = (0, 1/11, 0)", "equivalent_wavevectors": 2, "frequency_cm-1": 31, "speed_km_per_s": 3.8, "lifetime_ps": 110, "percent_of_heat": 2.5}, {"branch": 3, "at": "q = (0, 1/11, 1/9)", "equivalent_wavevectors": 2, "frequency_cm-1": 51, "speed_km_per_s": 6.5, "lifetime_ps": 30, "percent_of_heat": 2.2}, {"branch": 1, "at": "q = (0, 1/11, 0)", "equivalent_wavevectors": 2, "frequency_cm-1": 28, "speed_km_per_s": 3.6, "lifetime_ps": 100, "percent_of_heat": 2.0}, {"branch": 1, "at": "q = (1/11, 1/11, 1/9)", "equivalent_wavevectors": 2, "frequency_cm-1": 32, "speed_km_per_s": 3.6, "lifetime_ps": 93, "percent_of_heat": 1.9}, {"branch": 2, "at": "q = (1/11, 1/11, 1/9)", "equivalent_wavevectors": 2, "frequency_cm-1": 34, "speed_km_per_s": 3.7, "lifetime_ps": 83, "percent_of_heat": 1.8}], "heat_capacity_weighted_anharmonic_linewidth_percent_of_frequency": 2.1, "cubic_forces_at_classical_thermal_displacements_percent_of_harmonic": 16, "four_phonon_percent_of_heat_carrying_phonons_scattering": 5, "tunnelling_percent_of_conductivity": 5}, "ground_state": {"method": "r²SCAN+U", "program": "dft", "energy_above_hull_meV_per_atom": 65, "magnetic_order": "ferromagnetic", "kind_of_order_is_decided_in_this_method": false}, "notes_on_the_results": {"notes": ["The direction of the lowest principal value lies 45° from c.", "The conductivity would be 5% higher without four-phonon scattering, and unchanged in the relaxation-time approximation.", "Our own correction for the longest sound waves, which phono3py's mesh samples poorly, gives 16% of the conductivity.", "The grains' walls are taken to scatter every phonon. The conductivity in grains includes 0.35 W/(m K) of tunnelling, which was calculated again with the walls' scattering added to the modes' widths. The values by axis within one grain include tunnelling.", "Tunnelling isn't calculated again for the mean values without four-phonon scattering and with one isotope of each element, but is held at 0.35 W/(m K).", "By the fitted force constants, the lowest optical mode at Γ is 135 cm⁻¹, with 85% of its kinetic energy on In (58% on In2 and 27% on In1) and 10% on V; and the lowest mode of the waves that double the cell, at q = (1/2, 1/2, 1/2), is 91 cm⁻¹, with 69% of its kinetic energy on In (39% on In2 and 30% on In1), 16% on O and 12% on V. A mode can be low because its atoms are heavy, so these shares needn't show which atom is held most loosely.", "A separate calculation of its harmonic spectrum, by frozen waves, found no imaginary mode at its own wavevectors.", "The remaining notes are on the crystal's structure and ground state.", "The magnetic order is undecided, since the lowest states are too close to rank with confidence.", "The gap depends on the order: in r²SCAN+U and on the same k-points, another state, with opposed spins and no net moment, has a gap that is 0.15 eV wider."]}, "run_times": {"this_property": ["Drawing of randomly displaced supercells: 3 s on 4 vCPUs (Intel Xeon).", "r²SCAN+U single point, 300 runs (spin-polarised): from 10 s (30 atoms, 18 k-points) to 1.8 min (50 atoms, 12 k-points) on 16 vCPUs, summing to 2.4 h.", "PBEsol+U single point, 4 runs (10 atoms, spin-polarised): from 10 s (48 k-points, light settings) to 23 s (100 k-points) on 4 vCPUs (Intel Xeon), summing to 66 s.", "PBEsol+U search for the lowest filling of the orbitals, 2 runs (10 atoms, 3×3×3 k-mesh, spin-polarised, light settings): 10 to 36 s each on 4 vCPUs (Intel Xeon).", "PBEsol+U relaxation, 2 runs (10 atoms, spin-polarised): 22 s (100 k-points, 8 steps) and 23 s (7×7×7 k-mesh, 2 steps) on 16 vCPUs (Intel Xeon).", "PBEsol+U single point with band energies, 2 runs (10 atoms, 7×7×7 k-mesh, spin-polarised): 27 s (bands at 263 k-points) and 57 s (bands at 45 k-points) on 16 vCPUs (Intel Xeon).", "PBEsol+U DFPT permittivity and Born charges with their ground state (10 atoms, 6×6×6 k-mesh, further k-points of its own for the field's response, spin-polarised): 1.9 min on 16 vCPUs (Intel Xeon).", "phono3py and FourPhonon, phonon Boltzmann transport with three-phonon scattering and randomly sampled four-phonon processes, after a fit of force constants to given forces (10 atoms, 1,089 three-phonon q-points): 15 min on 16 vCPUs (AMD EPYC).", "Together these used 43 vCPU-hours."]}}